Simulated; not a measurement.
{"formula": "Ba2GeSi2", "space_group": "C2/m", "property": "Bader charges", "method": {"name": "r²SCAN, with Bader's analysis of the density", "program": "our DFT code", "known_error": "In our tests on over 100 crystals, our DFT code's and VASP's mean charges of an element differed by 0.01 e in the median, and by about 0.3 e at most, in perchlorates, where our DFT code's match a calculation with all the electrons."}, "notes": ["Sites are numbered by element in the order of the structure's list, and are given only where an element's atoms differ by 0.05 e or more.", "A Bader charge is not an oxidation state: in a salt it's usually smaller, and in an alloy it also counts how the atoms share the space.", "Our own script averages the atoms' charges, and gives any maximum of the density on a bond between two like atoms of a non-metal or metalloid to those atoms.", "Electrons between the atoms, as in an electride, count as an atom's unless the density has a maximum there."], "values": {"mean_charges_e": {"Ba": 1.18, "Ge": -0.8, "Si": -0.78}, "charges_of_unlike_sites_e": {"Ba1": 1.12, "Ba2": 1.23, "Si1": -0.58, "Si2": -0.98}, "mean_basin_volumes_Å3": {"Ba": 29.3, "Ge": 28.5, "Si": 29.1}}, "structure": {"cell": {"a": 12.302, "b": 4.76, "c": 10.828, "beta": 113.54}, "sites": [["Ba", "4i", 0.1149, 0, 0.4139], ["Ba", "4i", 0.2803, 0, 0.8506], ["Ge", "4i", 0.4507, 0, 0.1837], ["Si", "4i", 0.0299, 0, 0.91], ["Si", "4i", 0.4089, 0, 0.3874]], "relaxed_in": "r²SCAN", "starting_structure": "a calculated one from the Alexandria database"}, "ground_state": {"method": "r²SCAN", "program": "our DFT code", "energy_above_hull_meV_per_atom": 103, "magnetic_order": "none"}, "run_times": {"this_property": ["Our DFT code, r²SCAN single point with Bader charges (10 atoms, 384 k-points): 22 s on 16 vCPUs (Intel Xeon)."]}}